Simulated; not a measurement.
{"formula": "ZrS2", "space_group": "P6_3mc", "property": "point defect", "of": {"defect": "Cl on S's site", "site": ["S", "2a", 0, 0, 0.1216]}, "method": {"name": "HSE06 supercell at one k-point, with the atoms held where r²SCAN+rVV10 left them after a search in PBEsol, and corrected for its size", "program": "VASP 6.6.1, with our DFT code for the band gap and the permittivities, and pydefect 0.10.1 for the correction"}, "notes": ["Only the nearest neighbours are listed, so longer bonds may be left out.", "The remaining notes are on the crystal's structure and ground state.", "The gap in r²SCAN+rVV10 is typically 20 to 30% too narrow, by our tests."], "caution": "Some of these results are doubtful; see the notes after them.", "values": {"host_band_gap_eV": 1.78, "stable_charges": [1, 0], "transition_levels": [{"charges": "+1/0", "above_valence_band_eV": null, "below_conduction_band_eV": null}]}, "structure": {"cell": {"a": 3.677, "c": 11.854}, "sites": [["Zr", "2b", "1/3", "2/3", 0], ["S", "2a", 0, 0, 0.1216], ["S", "2b", "1/3", "2/3", 0.3785]], "relaxed_in": "r²SCAN+rVV10", "starting_structure": "a calculated one from the Open Quantum Materials Database"}, "ground_state": {"method": "r²SCAN+rVV10", "program": "our DFT code", "energy_above_hull_meV_per_atom": 0, "magnetic_order": "none"}, "notes_on_the_results": {"notes": ["Charges from +1 to −1 were calculated, in a supercell of 54 atoms whose images lie 11.0 Å apart. There, at one mean-value k-point, away from Γ, VASP relaxed ten defect structures with PBEsol, and then, with r²SCAN+rVV10, the best at each charge that the defect held. A relaxation stops, often at its first step in the second functional, once it is predicted to gain under 4 meV more in the first or 8 meV in the second, and that gain is counted. One that runs out of steps may have up to 50 meV left. The size correction (after Kumagai and Oba) uses a static permittivity of 5 to 43 by axis. Of two sites it is on the one that is lowest at a charge of +1, by 0.02 eV in PBEsol. Its other charges were started only there, and on another site its levels may differ.", "VASP then ran HSE06 on two of the defect's structures and on the perfect cell, with the atoms held. Those are the states that were stable in r²SCAN or might become so, and the hybrid hasn't tested any other charge. The valence-band top is the perfect cell's highest level, moved by r²SCAN's step from its k-point to the true top, and the gap of 1.8 eV is HSE06's by our DFT code.", "A carrier is widely spread in the hybrid. In so small a cell its exchange with itself and the size correction then make its level too deep, so that isn't settled.", "As the Fermi level rises through the gap, the defect's charge goes from +1 to 0. (+1/0) isn't settled, and came out 1.64 eV above the valence-band top and 0.14 eV below the conduction-band bottom. No negative state was found to be stable in the gap.", "Counting from the valence-band top, the study from r²SCAN+rVV10's energies, in the same gap, has (+1/0) at 1.73 eV.", "At a charge of +1, it has 3 Zr at 2.72 Å, where S had 3 Zr at 2.57 Å. At a charge of 0, with one unpaired electron and 87% of the atoms' spin on eight Zr, it has 3 Zr at 2.72 Å, where S had 3 Zr at 2.57 Å.", "At a charge of 0 a carrier has a wide orbital, which in so small a cell gains up to 0.10 eV too much by exchange with itself, so it may be bound that much less.", "At a charge of −1 the extra electrons spread widely from each of the search's usual starting structures that settled in PBEsol, whose conduction band lies too low. So three distorted starting structures were relaxed again at a k-point where that band lies 0.20 eV higher. None gave a settled structure with those electrons localised in the gap. A DX centre isn't ruled out."], "on_the_method": {"known_error": "Twenty donors' levels were 0.13 eV from measured ones on average, but the eight deeper than 0.1 eV were 0.3 off and the worst 1.2."}}, "run_times": {"this_property": ["Our DFT code, r²SCAN single point, 2 runs (6 atoms): 6 s (72 k-points) and 8 s (400 k-points) on 4 vCPUs (AMD EPYC).", "Our DFT code, r²SCAN single point with band energies, 4 runs (6 atoms): from 6 s (72 k-points, bands at 24 k-points) to 9 s (72 k-points, bands at 64 k-points) on 4 vCPUs (AMD EPYC), summing to 30 s.", "Our DFT code, HSE06 single point with band energies (6 atoms, 192 k-points, bands at 1 k-point): 22 s on 16 vCPUs (AMD EPYC).", "Our DFT code, r²SCAN DFPT Γ-point phonons, permittivity and Born charges with their ground state (6 atoms, 192 k-points, 576-point k-mesh for the density and further k-points of its own for the field's response): 22 s on 16 vCPUs (AMD EPYC).", "pydefect, finite-size charge corrections, 11 runs: 2 to 3 s each on 4 vCPUs (AMD EPYC), summing to 31 s.", "Its runs, timed or not, include those on the perfect crystal, and the semilocal search for the defect's structures."]}}